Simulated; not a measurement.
{"formula": "MnPdAuAl", "space_group": "F-43m", "property": "magnetic ground state among collinear orders", "method": {"name": "r²SCAN", "program": "dft", "known_error": "On metals of V to Ni other than oxides and halides in our tests, it told rightly whether a magnet has a net moment or is an antiferromagnet in 82 of 96, made strong magnets' net moments 14% too large on average, and gave moments to 13 of 22 that have no magnetic order. Its competing phases and elements may have used any of our builds. Put on one zero, their energies agreed within 0.13 meV per atom in nine of ten, but about one magnetic run in fifty ended in another state."}, "notes": ["The moments are spins alone, and a site's is that within a sphere whose radius is about 0.4 of its atom's shortest bond.", "The values with spin–orbit coupling rest on a further run, with no atom moved and the spins started along c. All the others leave it out.", "Moments that are too large can reverse the polarisation's sign, as they do in iron.", "In our tests r²SCAN made most magnetic metals' net moments too large, a few by over half. A weak moment can be several times too large, and even a large one may not be real."], "caution": "Some of these results are doubtful; see the notes after them.", "structure": {"cell": {"a": 6.257}, "sites": [["Mn", "4a", 0, 0, 0], ["Pd", "4c", 0.25, 0.25, 0.25], ["Au", "4d", 0.75, 0.75, 0.75], ["Al", "4b", 0.5, 0.5, 0.5]], "relaxed_in": "r²SCAN", "starting_structure": "a calculated one from the Alexandria database"}, "values": {"magnetic_order": "ferromagnetic", "kind_of_order_is_decided_in_this_method": true, "net_moment_μB_per_formula_unit": 4.29, "magnetisation_T": 0.82, "site_moments_μB": {"Mn": 4.11, "Pd": 0.11, "Au": 0.06, "Al": -0.04}, "spin_polarisation_at_fermi_level_percent": -19, "with_spin_orbit": {"sizes_of_spin_moments_μB": {"Mn": 4.11}, "net_spin_moment_μB_per_formula_unit": 4.29}, "without_it_on_the_same_k_points": {"sizes_of_spin_moments_μB": {"Mn": 4.11}, "net_spin_moment_μB_per_formula_unit": 4.3}, "list_of_orders": [{"order": "parallel spins", "energy_meV_per_magnetic_atom": 0}, {"order": "spins opposed in 1/4 of the Mn–Mn pairs at 4.43 Å and half at 6.26 Å", "energy_meV_per_magnetic_atom": 23}, {"order": "spins opposed in 2/3 of the Mn–Mn pairs at 4.43 Å and none at 6.26 Å", "energy_meV_per_magnetic_atom": 36}, {"order": "spins opposed in 2/3 of the Mn–Mn pairs at 4.43 Å and 1/3 at 6.26 Å", "energy_meV_per_magnetic_atom": 44}]}, "ground_state": {"method": "r²SCAN", "program": "dft", "energy_above_hull_meV_per_atom": 87}, "notes_on_the_results": {"notes": ["By their coarse meshes of k-points, the list's energies can be several meV off.", "The polarisation is averaged over about 0.1 eV, and is negative since it favours the minority spin.", "This is the lowest state found from five collinear starts. The list's distances and energies, per Mn, are from rougher runs with fewer k-points, on the structure relaxed from parallel spins. With the two compared states relaxed and with the full k-points, the best other state of short period (spins opposed in 2/3 of the pairs at 4.43 Å and none at 6.26 Å) lies 34 meV per Mn higher. An order that turns over less often, as with two layers up and two down, or unevenly, as with one spin in four, lies closer to parallel spins, at +23 meV per Mn in the rougher runs, but isn't counted as the best other state. The list leaves out further states, from +45 up."]}}